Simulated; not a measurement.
{"material": "amorphous Ge₄₂As₁₇Sb₁₀Te₃₁", "nominal_atomic_percent": {"As": 17.0, "Ge": 42.0, "Sb": 10.0, "Te": 31.0}, "how_its_cells_were_made": "A learned potential (a NEP) cooled 6 melts of about 100 atoms (starting temperature 1200 K) at 0.7 K/ps, under 0.3 GPa, and another, PET-MAD, annealed them. VASP, in r²SCAN+rVV10 without spin, then relaxed each glass's atoms and volume at 0 K. The melts were cooled under a load, which was chosen to bring six trial glasses near their measured densities. So fast a quench leaves more disorder than a real glass has, and the composition may really crystallise or unmix.", "cell": "Number 1 of 6. One cell's values scatter about the glass's.", "atoms_in_the_cell": {"As": 16, "Ge": 41, "Sb": 10, "Te": 30}, "structure": {"method": "A learned potential's quench, last relaxed in r²SCAN+rVV10 by our DFT code.", "cubic_cell_side_angstrom": 13.972, "positions_angstrom": {"As": [[0.04, 8.62, 1.44], [10.19, 6.01, 0.51], [10.28, 4.15, 4.09], [7.04, 6.41, 3.2], [10.94, 12.2, 1.29], [12.44, 6.8, 12.2], [6.6, 4.32, 6.58], [3.08, 12.11, 5.72], [4.92, 4.25, 10.12], [3.23, 5.09, 2.75], [10.21, 0.88, 6.12], [7.72, 9.36, 9.68], [6.67, 6.57, 5.59], [8.17, 13.59, 6.94], [12.22, 8.58, 8.59], [9.58, 12.41, 10.45]], "Ge": [[12.64, 4.8, 4.24], [2.06, 5.71, 12.67], [11.81, 2.8, 9.26], [1.84, 6.41, 1.14], [5.1, 0.95, 9.33], [3.64, 10.94, 7.73], [10.21, 1.85, 1.1], [5.57, 4.79, 1.92], [10.06, 2.88, 7.51], [13.35, 13.1, 1.58], [0.12, 10.85, 2.58], [5.86, 8.74, 3.13], [9.52, 6.15, 2.88], [7.14, 12.05, 11.37], [0.66, 8.27, 9.35], [0.79, 9.54, 13.17], [8.23, 7.22, 13.4], [12.19, 2.94, 13.73], [9.8, 11.95, 7.98], [4.39, 5.93, 11.81], [5.91, 7.95, 8.84], [11.8, 13.29, 7.18], [6.44, 5.53, 8.75], [9.87, 0.97, 3.59], [11.22, 13.95, 11.77], [9.5, 5.09, 6.38], [13.75, 13.33, 5.62], [10.5, 10.07, 0.05], [11.2, 8.31, 10.79], [4.21, 0.42, 12.89], [11.82, 7.95, 0.37], [0.73, 7.58, 11.72], [13.65, 4.39, 8.54], [8.88, 7.61, 10.97], [4.27, 1.28, 6.92], [3.06, 4.47, 8.55], [5.92, 6.2, 13.8], [1.51, 2.63, 9.32], [4.93, 9.04, 6.88], [5.57, 10.48, 13.38], [10.85, 10.6, 11.65]], "Sb": [[4.16, 7.36, 4.94], [5.36, 13.56, 5.13], [3.08, 12.89, 1.16], [1.89, 0.02, 7.28], [9.18, 9.36, 7.41], [11.9, 6.21, 7.43], [13.05, 7.31, 5.04], [3.99, 3.79, 6.1], [2.09, 2.91, 1.63], [6.11, 2.12, 1.8]], "Te": [[9.04, 13.65, 13.95], [13.8, 3.22, 6.0], [6.74, 0.75, 12.06], [5.8, 12.18, 1.56], [8.28, 3.5, 0.48], [8.78, 5.29, 9.85], [13.5, 4.83, 1.72], [13.38, 10.78, 5.1], [12.85, 0.36, 9.36], [2.12, 6.86, 7.68], [2.76, 0.36, 10.57], [10.38, 2.53, 11.5], [4.0, 2.99, 13.5], [4.32, 8.36, 10.84], [7.02, 10.28, 5.79], [4.44, 8.2, 0.77], [13.27, 11.5, 12.18], [5.89, 12.34, 8.97], [0.01, 0.89, 13.6], [1.31, 10.79, 8.9], [3.38, 0.99, 3.42], [2.68, 10.62, 2.93], [8.11, 1.54, 8.74], [13.05, 0.83, 3.55], [8.09, 9.45, 0.83], [7.43, 1.98, 4.3], [10.62, 8.33, 3.94], [9.66, 12.23, 3.55], [0.59, 3.72, 11.63], [2.82, 11.15, 12.67]]}}, "density": {"method": "The volume that VASP's r²SCAN+rVV10 gave after the learned potential's quench.", "known_error": "It was about 4% under the measured density in 32 chalcogenide glasses and films.", "g_per_cm3": 5.61}, "thermal_conductivity": {"method": "Calculated by the harmonic theory of Allen and Feldman, in r²SCAN+rVV10 without spin, by our plane-wave PAW DFT code. That relaxed the cell's atoms again at its volume, to 0.003 eV/Å, and found its force constants by perturbation theory, at 300 eV and Γ. They were interpolated to 4×4×4 wavevectors. The long-ranged forces of the Born charges are left out in this cell, where the filled and empty levels at that k-point, which may be a defect's, lie within 0.5 eV, and the levels there are smeared by 0.05 eV. A mode's diffusivity sums its couplings to the others by the heat flux, and we gave that sum's delta function a Gaussian's standard deviation of 0.39 meV, which is four spacings of the lower half of the modes. The modes have Bose–Einstein statistics, and the structure is frozen at every temperature. Anharmonicity, the long free paths of sound waves, any electrons' heat and a film's interfaces are left out.", "known_error": "It usually reads low, and it failed its check on changes. For about 35 chalcogenide glasses and films at room temperature, it gave a median of about 0.75 of the measured value, and 0.6 to 1.15 for eight in ten. Most bulk selenides read about 0.7, as did Ge₂Sb₂Te₅, the best-measured film, while one laboratory's films and two Te-rich glasses mostly read high. It followed the changes among bulk Ge–Ga–Se glasses, but among like tellurides it did worse than assuming none. Other temperatures are unchecked, and many such glasses soften or crystallise below 600 K.", "at_300_k_w_per_m_k": 0.194, "along_x_y_and_z_at_300_k_w_per_m_k": [0.205, 0.173, 0.203], "by_temperature_w_per_m_k": {"100 K": 0.176, "150 K": 0.186, "200 K": 0.191, "250 K": 0.193, "300 K": 0.194, "400 K": 0.195, "500 K": 0.196, "600 K": 0.196}}, "run_times": ["r²SCAN+rVV10 relaxation, perturbation theory and Allen–Feldman sums in our DFT code (97 atoms): 1,005 s on 16 vCPUs (AMD EPYC)."]}